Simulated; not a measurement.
{"formula": "SrRhC2", "space_group": "P4_1", "property": "Bader charges", "method": {"name": "r²SCAN, with Bader's analysis of the density", "program": "our DFT code", "known_error": "In our tests on over 100 crystals, our DFT code's and VASP's mean charges of an element differed by 0.01 e in the median, and by about 0.3 e at most, in perchlorates, where our DFT code's match a calculation with all the electrons."}, "notes": ["Sites are numbered by element in the order of the structure's list, and are given only where an element's atoms differ by 0.05 e or more.", "A Bader charge is not an oxidation state: in a salt it's usually smaller, and in an alloy it also counts how the atoms share the space.", "Our own script averages the atoms' charges, and gives any maximum of the density on a bond between two like atoms of a non-metal or metalloid to those atoms.", "Electrons between the atoms, as in an electride, count as an atom's unless the density has a maximum there."], "structure": {"cell": {"a": 4.081, "c": 14.785}, "sites": [["Sr", "4a", 0.1463, 0.1494, 0], ["Rh", "4a", 0.3506, 0.3579, 0.5955], ["C", "4a", 0.133, 0.647, 0.1368], ["C", "4a", 0.325, 0.6628, 0.2098]], "relaxed_in": "r²SCAN", "starting_structure": "a calculated one from the Alexandria database"}, "values": {"mean_charges_e": {"Sr": 1.46, "Rh": -0.05, "C": -0.71}, "charges_of_unlike_sites_e": {"C1": -0.73, "C2": -0.68}, "mean_basin_volumes_Å3": {"Sr": 17.1, "Rh": 20.1, "C": 12.2}}, "ground_state": {"method": "r²SCAN", "program": "our DFT code", "energy_above_hull_meV_per_atom": 53, "magnetic_order": "none"}, "run_times": {"this_property": ["Our DFT code, r²SCAN single point with Bader charges (16 atoms, 432 k-points): 20 s on 16 vCPUs (Intel Xeon)."]}}